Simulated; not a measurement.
{"formula": "VO2", "space_group": "Pnma", "property": "relaxed structure and formation energy", "method": {"name": "r²SCAN+U (U = 1 eV on V)", "program": "dft", "known_error": "On oxides and halides with a U in our tests, it missed measured formation enthalpies by 0.03 eV per atom and volumes by 1% on average. Its competing phases and elements may have used one too. Put on one zero, their energies agreed within 0.13 meV per atom in nine of ten, but about one magnetic run in fifty ended in another state."}, "notes": ["A learned potential took the relaxation's first steps, and DFT finished it. No distortion of lower symmetry was looked for, except any that an order of spins or orbitals brings, so the crystal may be unstable against one.", "The hull is built from a list of measured and predicted phases of these elements, in the same method. Most of those were relaxed by a learned potential and then loosely by DFT, which in a few left the potential's cell as it was.", "The energies of the metals with a U, and of O₂, F₂ and Cl₂, each have a shift that is fitted to measured formation enthalpies.", "A label such as O1 counts that element's sites, in the structure's order.", "The formation energy is relative to V's fitted energy and O₂'s fitted energy.", "A real form can lie above another if it is made at high pressure or temperature. DFT can also misrank two forms, as r²SCAN puts rutile above anatase, and hcp Co above bcc.", "In our tests on six oxides and oxyhalides of Ti or V with one d electron, the gap in r²SCAN with a U was 0.1 to 0.7 eV too narrow in three, but about 0.8 too wide in the three whose measured gaps are only 0.1 to 0.2 eV.", "r²SCAN+U can choose the wrong magnetic order, or give one to a crystal that really has none.", "A U can give moments to a compound with one d electron that really has none, as it does the metal SrVO₃, and VO₂, whose ions really pair."], "caution": "Some of these results are doubtful; see the notes after them.", "structure": {"cell": {"a": 9.178, "b": 3.014, "c": 4.659}, "sites": [["V", "4c", 0.1357, 0.25, 0.0287], ["O", "4c", 0.2747, 0.25, 0.714], ["O", "4c", 0.4623, 0.25, 0.3032]], "relaxed_in": "r²SCAN+U (U = 1 eV on V)", "before_relaxation": {"source": "a calculated one from the Alexandria database", "space_group": "Pnma", "cell": {"a": 9.304, "b": 3.063, "c": 4.777}, "sites": [["V", "4c", 0.1367, 0.25, 0.0029], ["O", "4c", 0.2731, 0.25, 0.6955], ["O", "4c", 0.4649, 0.25, 0.3021]]}}, "values": {"formation_energy_eV_per_atom": -2.41, "energy_above_hull_meV_per_atom": 55, "band_gap_eV": 0.91, "gap_is_direct": false, "least_direct_gap_eV": 1.12, "density_g_per_cm3": 4.27, "volume_Å3_per_atom": 10.74, "magnetic_order": "ferromagnetic", "kind_of_order_is_decided_in_this_method": true, "net_moment_μB_per_formula_unit": 1.0, "dimensions_of_bonding": 3, "is_polar": false, "nearest_neighbours_Å": {"V–O": 1.77}, "neighbours": {"V": "6 O at 1.77 to 2.05 Å [VO₆ octahedron, uneven bonds, angles 80 to 103°]", "O1": "3 V (2 at 1.92 and 1 at 1.94 Å)", "O2": "3 V (1 at 1.77 and 2 at 2.05 Å)"}, "shortest_distances_of_other_pairs_Å": {"V–V": 2.92}, "lowest_mixture_of_other_formulas": [{"formula": "V8O15", "space_group": "P-1", "share_of_atoms": 0.548, "formation_energy_eV_per_atom": -2.483, "structure_is_from": "the Materials Project"}, {"formula": "V6O13", "space_group": "C2/m", "share_of_atoms": 0.452, "formation_energy_eV_per_atom": -2.405, "structure_is_from": "the Materials Project"}], "energy_above_that_mixture_meV_per_atom": 37}, "measured": ["Measured at an unlisted temperature: a = 9.390 Å, b = 2.930 Å and c = 4.890 Å (Evans and Mrose, American Mineralogist 40, 861, 1955; COD 9000071). The relaxed volume is 4.2% smaller. In the measured cell, the relaxed fractional coordinates put the farthest atom 0.57 Å from its measured place.", "Measured on VO2 (monoclinic): band gap 0.6 eV (semiconducting phase, approximate value).", "Measured on VO2 (monoclinic M): band gap 0.7 eV (approximate, insulating low-temperature phase).", "Measured on VO2 (monoclinic): band gap 0.7 eV (semiconducting phase below 68 C).", "Measured: density 4 g/cm³ (paramontroseite, orthorhombic).", "Measured on V2O4 (P21/c): formation enthalpy -344 kcal/mol, or -2.49 eV/atom (298 K).", "Measured on VO2 (distorted TiO2 type, P21/c): formation enthalpy -718 kJ/mol.", "Measured on V2O4 (alpha, P21/c): formation enthalpy -1427.2 kJ/mol (298 K).", "Measured: volume 11.21 Å³/atom (diffraction)."], "notes_on_the_results": {"notes": ["Through its 6 O, V shares edges with 4 V, and corners with 4 V (V–O–V 128°).", "The crystal lies 55 meV per atom above another structure of this formula, one from our own calculations in space group P2_1/c. That structure has a formation energy of −2.465 eV per atom and 9.8 Å³ per atom, and is listed with 12 atoms in its primitive cell. On its own mesh of k-points, that structure's gap is 0.6 eV in r²SCAN+U (a full calculation may find another magnetic order, and a gap that differs by about 1 eV).", "Another structure of this formula, a measured one (COD 3000344) in space group P2_1/c, lies 46 meV per atom below the crystal.", "Occupations of the d shells' natural orbitals, out of 1 for each spin, with U = 1 eV on V: V, majority 0.97, 0.38, 0.29, 0.26, 0.22 and minority 0.31, 0.27, 0.19, 0.17, 0.09.", "The electrons with a U may settle in several states, and this is the lowest that a search found in this cell.", "The band gap is indirect, from a point near k = (0.38, 0.24, 0.06) to Γ. Both edges of the gap belong to the majority spin. The least direct gap within one spin lies at Γ. Here k is in the reciprocal axes of the conventional cell."]}, "run_times": {"relaxation_and_ground_state": ["The learned potential PET-OMat, first guess at the structure, which DFT may not use (12 atoms): 11 s on 4 vCPUs (AMD EPYC).", "r²SCAN+U single point, 13 runs: from 6 s (12 atoms, 96 k-points, light settings) to 25 s (12 atoms, 288 k-points, spin-polarised) on 4 vCPUs (AMD EPYC), summing to 3.1 min.", "r²SCAN+U single point, 9 runs (24 atoms, spin-polarised): from 5 s (48 k-points, light settings) to 25 s (144 k-points) on 16 vCPUs (AMD EPYC), summing to 95 s.", "r²SCAN+U search for the lowest filling of the orbitals, 2 runs (12 atoms, 30 k-points, spin-polarised, light settings): 8 to 35 s each on 4 vCPUs (AMD EPYC).", "r²SCAN+U relaxation (12 atoms, 140 k-points, spin-polarised, 9 steps): 15 s on 16 vCPUs (AMD EPYC).", "r²SCAN+U single point with band energies, 3 runs (12 atoms, 288 k-points, spin-polarised): from 7 s (bands at 15 k-points) to 15 s (bands at 180 k-points) on 16 vCPUs (AMD EPYC), summing to 31 s.", "Together these used 54 vCPU-minutes."]}}